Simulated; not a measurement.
{"formula": "K2CuSb", "space_group": "Cmcm", "property": "relaxed structure and formation energy", "method": {"name": "r²SCAN+rVV10", "program": "dft", "known_error": "On compounds with a large volume per atom in our tests, it missed measured formation enthalpies by 0.06 eV per atom and volumes by 1.7% on average. Its competing phases and elements may have used one too. Put on one zero, their energies agreed within 0.13 meV per atom in nine of ten, but about one magnetic run in fifty ended in another state."}, "notes": ["A learned potential took the relaxation's first steps, and DFT finished it. No distortion of lower symmetry was looked for, except any that an order of spins or orbitals brings, so the crystal may be unstable against one.", "The values with spin–orbit coupling rest on a further run, with no atom moved. All the others leave it out.", "The hull is built from a list of measured and predicted phases of these elements, in the same method. Most of those were relaxed by a learned potential and then loosely by DFT, which in a few left the potential's cell as it was.", "In our tests the cohesive energies of 22 transition metals missed by 0.4 eV per atom on average, and a compound carries its elements' errors in proportion.", "The formation energy is relative to bcc K, fcc Cu and rhombohedral Sb.", "Our list of phases has no other structure of this formula, so none was compared.", "The gap in r²SCAN+rVV10 is typically 20 to 30% too narrow, by our tests."], "values": {"formation_energy_eV_per_atom": -0.39, "energy_above_hull_meV_per_atom": 30, "cohesive_energy_eV_per_atom": 2.58, "band_gap_eV": 1.3, "gap_is_direct": false, "least_direct_gap_eV": 1.45, "density_g_per_cm3": 3.46, "volume_Å3_per_atom": 31.65, "magnetic_order": "none", "formation_energy_with_spin_orbit_eV_per_atom": -0.39, "band_gap_with_spin_orbit_eV": 1.29, "least_direct_gap_with_spin_orbit_eV": 1.44, "dimensions_of_bonding": 3, "is_polar": false, "nearest_neighbours_Å": {"Cu–Sb": 2.49, "K–K": 3.51}, "neighbours": {"K": "7 K at 3.51 to 4.29 Å, 4 Sb (1 at 3.55, 2 at 3.63 and 1 at 3.64 Å) and 4 Cu (2 at 3.58 and 2 at 3.99 Å)", "Cu": "2 Sb at 2.49 Å (180° apart), 2 Cu at 3.08 Å and 8 K (4 at 3.58 and 4 at 3.99 Å)", "Sb": "2 Cu at 2.49 Å (76° apart) and 8 K (2 at 3.55, 4 at 3.63 and 2 at 3.64 Å)"}, "lowest_mixture_of_other_formulas": [{"formula": "K2Sb", "space_group": "Pnma", "share_of_atoms": 0.75, "formation_energy_eV_per_atom": -0.56, "structure_is_by_analogy": true}, {"formula": "Cu", "share_of_atoms": 0.25}], "energy_above_that_mixture_meV_per_atom": 30}, "structure": {"cell": {"a": 10.451, "b": 7.86, "c": 6.164}, "sites": [["K", "8g", 0.168, 0.3445, 0.25], ["Cu", "4a", 0, 0, 0], ["Sb", "4c", 0, 0.7506, 0.25]], "relaxed_in": "r²SCAN+rVV10", "before_relaxation": {"source": "a calculated one from the Materials Project", "space_group": "Cmcm", "cell": {"a": 10.57, "b": 7.902, "c": 6.221}, "sites": [["K", "8g", 0.168, 0.3431, 0.25], ["Cu", "4a", 0, 0, 0], ["Sb", "4c", 0, 0.7523, 0.25]]}}, "notes_on_the_results": {"notes": ["The relaxed crystal is itself among the listed phases, one from the Materials Project, and the Materials Project or the COD lists a sample in its space group.", "No moments survive from a start with parallel spins.", "The band gap is indirect, from the zone-boundary point k = (1, 0, 0) to Γ. The least direct gap lies at Γ. Here k is in the reciprocal axes of the conventional cell."]}, "run_times": {"relaxation_and_ground_state": ["r²SCAN+rVV10 single point, 3 runs (8 atoms): from 9 s (36 k-points) to 14 s (36 k-points, spin-polarised) on 4 vCPUs (AMD EPYC), summing to 36 s.", "r²SCAN+rVV10 relaxation (8 atoms, 36 k-points, 5 steps): 18 s on 4 vCPUs (AMD EPYC).", "r²SCAN+rVV10 single point with band energies, 2 runs (8 atoms, 36 k-points): 11 s (bands at 8 k-points) and 16 s (bands at 56 k-points) on 4 vCPUs (AMD EPYC).", "r²SCAN+rVV10+SOC single point with band energies (8 atoms, 36 k-points, bands at 12 k-points): 7 s on 16 vCPUs (AMD EPYC).", "Together these used 7.3 vCPU-minutes."]}}